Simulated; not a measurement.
{"formula": "Li2SrSiO4", "space_group": "P3_121", "property": "electronic permittivity and Born charges", "method": {"name": "HSE06 perturbation theory, with the ions held, on the structure from r²SCAN", "program": "dft", "known_error": "In our tests of HSE06 on 19 crystals without moments, the electronic permittivity was typically 2% from the measured one, and at worst 35% too low."}, "notes": ["The indices and the reflectance, at normal incidence, hold well below the gap and above the vibrations, and the polarisability is by Clausius and Mossotti's relation. A single permittivity is a mean over directions, and the single index and the reflectance follow from the mean electronic permittivity. The principal indices are listed lowest first, and the birefringence is their spread.", "Tensors have x along a and y in the plane of a and b, and a Born tensor is that of the atom at its site's listed position, with a row for each direction of the field. An element's sites are numbered in the structure's order.", "The structure's stability wasn't tested in HSE06.", "The remaining notes are on the crystal's structure and ground state.", "The gap in r²SCAN is typically 20 to 30% too narrow, by our tests."], "values": {"electronic_permittivity": 2.76, "refractive_index": 1.66, "principal_refractive_indices": [1.659, 1.659, 1.664], "birefringence": 0.005, "reflectance_below_the_gap": 0.062, "electronic_polarisability_Å3_per_formula_unit": 7.96, "electronic_permittivity_tensor": [[2.75, 0, 0], [0, 2.75, 0], [0, 0, 2.77]], "born_charges_e": [{"site": "Li", "mean": 1.01, "tensor": [[1.03, 0.01, -0.05], [0.08, 0.99, -0.02], [0.01, -0.03, 1.02]]}, {"site": "Sr", "mean": 2.45, "tensor": [[2.27, 0, 0], [0, 2.53, -0.18], [0, -0.16, 2.57]]}, {"site": "Si", "mean": 2.86, "tensor": [[2.81, 0, 0], [0, 3.0, 0.03], [0, 0.1, 2.76]]}, {"site": "O1", "mean": -1.82, "tensor": [[-1.85, 0.07, -0.15], [0.04, -1.63, 0.34], [-0.13, 0.37, -1.99]]}, {"site": "O2", "mean": -1.85, "tensor": [[-2.32, -0.13, 0.13], [-0.1, -1.53, 0.15], [0.09, 0.16, -1.7]]}]}, "structure": {"cell": {"a": 5.014, "c": 12.435}, "sites": [["Li", "6c", 0.0724, 0.4093, 0.4208], ["Sr", "3a", 0.4178, 0, "1/3"], ["Si", "3b", 0.2778, 0, "5/6"], ["O", "6c", 0.0352, 0.4856, 0.0602], ["O", "6c", 0.0679, 0.7612, 0.4963]], "relaxed_in": "r²SCAN", "starting_structure": "a calculated one from the Materials Project"}, "ground_state": {"method": "r²SCAN", "program": "dft", "energy_above_hull_meV_per_atom": 0, "magnetic_order": "none"}, "run_times": {"this_property": ["HSE06 single point (24 atoms, 9 k-points): 12 s on 16 vCPUs (AMD EPYC).", "HSE06 DFPT permittivity and Born charges with their ground state (24 atoms, 9 k-points, further k-points of its own for the field's response): 44 s on 16 vCPUs (AMD EPYC).", "Together these used 15 vCPU-minutes."]}}